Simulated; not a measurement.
{"film": "amorphous In–Zn oxide (In:Zn = 5:1)", "defect": "one added H", "method": "Plane-wave PAW DFT in VASP 6.6.1, with the potentials In_d, Ga_d_GW, Zn, O and H, at 450 eV, in a periodic amorphous cell of about 72 metal atoms, made self-consistent at the one k-point (¼, ¼, ¼). Each run begins with a rough one in PBEsol, which in a charged cell gives a BRMIX warning, as it starts from neutral atoms. Every run is a single point at a structure that r²SCAN relaxed in our DFT code, in a cell that a learned potential had quenched. A defect's structure is a minimum from a search about one site. It needn't be the lowest there, nor its charge the stable one. The cell has one defect for about 100 O, and a uniform background cancels any charge. Its O are matched to the perfect film's by the least movement, which also names any vacant site, and a distance from the defect is from the nearest of that site and its H. r²SCAN and LAK are meta-GGAs, and HSE06 is a screened hybrid. A shift is a core electron's binding energy, as XPS sees it, less its element's mean in the perfect cell. An initial-state shift has no hole, and is that of the depth of r²SCAN's 1s level, for the metals too. A shift with the hole comes from the cost in total energy of taking an electron from one atom's O 1s, In 3d, Ga 2p or Zn 2p shell and out of the cell, while the valence electrons relax, without spin, and the atoms and the other core electrons are held. That cost less the 1s level's depth is set against its mean over eight O, or two atoms of that metal, drawn at random from the perfect cell, and the difference is added to the initial-state shift. A defect's cell is aligned with the perfect one on the levels of the half of the atoms that lie furthest from the defect. The atoms described are any hydroxyl's O, the nearest metal to any H on metal and, where electrons are trapped, the nearby metal or pair of metals whose spheres gain most s electrons in r²SCAN. Beside an H, those must also match the metals that hold the electrons in our DFT code. If that leaves no O or no metal, the most changed one is added, which is that within 4 Å whose 1s level the defect moves most, up or down. In, Ga and Zn count as bonded to O within 2.65, 2.35 and 2.5 Å, and to H within 2.45, 2.2 and 2.25, and H to O within 1.3.", "film's_making": "The film is modelled by 7 cubic, periodic and stoichiometric cells of 174 atoms, with no surface and no hydrogen of their own. A learned potential cooled each from a melt, at 30 K/ps from 1,900 to 700 K, at no pressure. Most compositions were cooled more slowly, but those like this one then tend to crystallise. 1 more of this film's cells was dropped for beginning to crystallise. r²SCAN relaxed the cells to zero pressure, though a cube keeps a shear stress of about 1 GPa, and aged them: it put a vacancy (neutral, and +2) or a proton at each O, or a hydride beside each metal atom, relaxed, undid that and relaxed again, and kept any form that was over 0.04 eV lower with no O–O or metal–metal bond. A wider search can still find lower ones. A sputtered or ALD film isn't made so, and its structure may differ.", "known_errors": "An initial-state shift can have the wrong sign beside a defect: in our first 450 or so defects, r²SCAN's hole added 0.4 to 1.0 eV at a hydroxyl, and took 0.3 to 1.0 eV from a metal with trapped electrons, 0.2 ± 0.1 from a hydride's metal and 0.1 ± 0.2 from an O beside a vacancy. Beside a charged defect that was alone, with no free carriers, the shifts would be roughly 0.2 eV higher for each positive charge and lower for each negative one, which can be 100% of them, and that isn't added. The few drawn atoms leave the zero of the shifts with a hole unsure by about 0.04 eV, or 8% of a shift of 0.5 eV. In five defects' cells, a cutoff of 600 eV or four k-points moved r²SCAN's shifts by at most 0.01 eV, or 2% of their mean size. Between gases, such shifts were within about 5% of those of PySCF with all electrons, though each metal had only two or three gases. No larger cell was tried, and no second code has repeated a film.", "lab_check": "Against hydroxyls' measured O 1s shifts in eight crystalline hydroxides and oxyhydroxides, r²SCAN's were 14% (0.16 eV) off on average, mostly too small, which passes our bar of 25%. LAK's and HSE06's were 12% off. In amorphous InGaZnO₄, ZnGa₂O₄ and ZnAl₂O₄, seven separations of O 1s from a metal's line, less the same in that metal's own oxide, were 92% (0.23 eV) off in r²SCAN, which misses that bar, though the sources themselves scatter by 0.1 to 0.3 eV. The shifts of metal–metal bonds in GaSe and InSe had the right sign and were 33% too small, but are too few for a test. No shift at a vacancy or a hydride was checked.", "series": "XPS shifts: added H atoms in amorphous In–Zn oxide (In:Zn = 5:1)", "cell": {"name": "cell 3, site 108", "atoms_with_no_defect": "In60 Zn12 O102", "side_Å": 13.24, "film's_density_g/cm³": 6.63}, "charge": "−1", "hydrogen_is": "H on metal", "atoms_within_4_Å_of_the_defect_or_described_below,_by_their_numbers_in_this_cell,_xyz_in_Å": "H 174: 0.00 0.00 0.00; In 25: 1.52 0.47 -0.87; In 34: -0.52 -0.03 1.83; Zn 63: -1.54 1.27 -1.03; O 105: -1.99 1.25 0.86; O 144: -1.83 -0.48 -1.87; O 91: 1.18 -1.33 -2.03; O 134: 1.50 0.85 2.23; O 92: 0.17 1.99 -2.02; O 130: 0.60 -1.85 2.28; O 137: 2.90 -0.79 0.03; O 116: -2.35 -1.47 1.60; O 108: -0.72 -3.23 -0.32; O 118: 2.46 2.31 -0.30; Zn 62: 2.43 -1.87 1.59; In 15: -0.46 -1.06 -3.33; In 0: 1.54 2.79 1.59; In 58: -2.61 -2.51 -0.24; In 10: 0.89 -3.45 -1.59; O 95: -0.62 0.11 3.90; O 104: 2.97 0.73 -2.54", "about_this_form": ["This form came from a search for H on metal, which usually isn't the lowest at this charge: in r²SCAN a hydroxyl beside a metal–metal bond is often lower."], "atoms": [{"line": "O 1s of atom 95", "is": "the most changed O within 4 Å", "neighbours_(and_how_many_O_each_metal_has)": "In at 2.09 Å (5 O), In at 2.11 Å (6 O), In at 2.17 Å (6 O), In at 2.40 Å (7 O)", "from_the_defect_Å": 3.95, "in_the_perfect_film": "In at 2.09 Å (5 O), In at 2.12 Å (5 O), In at 2.22 Å (6 O), In at 2.39 Å (6 O)", "moved_from_there_Å": 0.19, "initial-state_shift_in_r²SCAN_eV": -0.57, "of_which_the_change_from_the_perfect_film_eV": -0.37, "shift_with_the_hole_eV": {"r²SCAN": -0.46, "LAK": -0.49, "HSE06": -0.46}}, {"line": "In 3d of atom 25", "is": "the nearest metal to an H on metal", "neighbours": "O at 2.07, 2.14, 2.17, 2.22 and 2.34 Å; H at 1.82 Å; nearest metal In at 3.17 Å", "from_the_defect_Å": 1.82, "in_the_perfect_film": "O at 2.07, 2.08, 2.15, 2.21, 2.22 and 2.28 Å; nearest metal In at 3.17 Å", "moved_from_there_Å": 0.09, "initial-state_shift_in_r²SCAN_eV": -0.27, "of_which_the_change_from_the_perfect_film_eV": 0.4, "shift_with_the_hole_eV": {"r²SCAN": -0.41, "LAK": -0.44, "HSE06": -0.44}}], "other_atoms_within_4_Å": {"columns": "the atom (and its neighbours), its distance from the defect in Å, its initial-state shift in r²SCAN, and the change in that from the perfect film, in eV", "rows": ["In 34 (5 O and 1 H, was 5 O) 1.90 -0.22 0.14", "Zn 63 (4 O) 2.25 -0.06 0.02", "O 105 (In2Zn) 2.50 -0.55 0.13", "O 144 (In2Zn) 2.66 -0.02 0.01", "O 91 (In4) 2.70 -0.47 -0.16", "O 134 (In3) 2.82 -0.78 -0.33", "O 92 (In3Zn2) 2.85 0.10 -0.01", "O 130 (In3Zn) 3.00 -0.08 -0.09", "O 137 (In2Zn) 3.00 -0.62 0.14", "O 116 (In4) 3.20 -0.07 -0.16", "O 108 (In3) 3.33 -0.12 -0.03", "O 118 (In4) 3.39 -0.20 0.23", "Zn 62 (4 O) 3.46 -0.21 -0.06", "In 15 (5 O) 3.53 0.13 0.02", "In 0 (5 O) 3.56 -0.33 -0.01", "In 58 (5 O) 3.63 0.22 0.04", "In 10 (6 O) 3.90 -0.11 -0.02", "O 104 (In4) 3.97 0.20 0.02"]}, "initial-state_shifts_in_r²SCAN_of_the_cell's_102_O": {"mean_change_from_the_perfect_film_of_the_12_within_4_Å_eV": -0.05, "greatest_eV": {"here": 0.75, "at_the_same_sites_in_the_perfect_film": 0.75}, "number_over_+0.8_eV": {"here": 0, "at_the_same_sites_in_the_perfect_film": 0}}, "rough_addition_to_the_shifts_beside_the_defect_if_it_were_alone,_with_no_background_or_free_carriers,_as_a_point_charge_in_the_film's_calculated_static_permittivity_eV": -0.16, "mean_seconds_for_one_hole_on_16_vCPUs,_with_the_last_two_starting_from_r²SCAN's_orbitals": {"the start in PBEsol": 210, "r²SCAN": 342, "LAK": 449, "HSE06": 2213}, "run_times": ["r²SCAN ground state, with core levels and field gradients, in VASP, 2 runs (174 to 175 atoms): 604 to 1,055 s each on 16 vCPUs (AMD EPYC).", "single points with a core hole in r²SCAN, then LAK, then HSE06, in VASP, 2 runs (175 atoms): 2,769 to 3,659 s each on 16 vCPUs (AMD EPYC, Intel Xeon).", "LAK ground state, with core levels and field gradients, in VASP (175 atoms): 801 s on 16 vCPUs (AMD EPYC).", "HSE06 ground state, with core levels and field gradients, in VASP (175 atoms): 2,956 s on 16 vCPUs (Intel Xeon)."]}